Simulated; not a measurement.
{"material": "amorphous Ta₆₁Nb₁₇Bi₁₁Ge₁₁ oxide", "nominal_atomic_percent": {"Bi": 3.3, "Ge": 3.3, "Nb": 5.1, "O": 70.01, "Ta": 18.29}, "how_its_cells_were_made": "The learned potential PET-MAD-S 1.6 cooled 6 melts of about 100 atoms (starting temperature 3900 to 4500 K) at 86 to 99 K/ps, with its pressure corrected to DFT's, to 45% of their starting temperature, and then to 300 K in a few ps. VASP, in r²SCAN+rVV10 without spin, then relaxed each glass's atoms and volume at 0 K. Springs kept the hot anions from pairing. So fast a quench leaves more disorder than a real glass has, and the composition may really crystallise or unmix.", "cell": "Number 6 of 6. One cell's values scatter about the glass's.", "atoms_in_the_cell": {"Bi": 4, "Ge": 3, "Nb": 5, "O": 72, "Ta": 19}, "structure": {"method": "A learned potential's quench, last relaxed in r²SCAN+rVV10 by our DFT code.", "cubic_cell_side_angstrom": 11.404, "positions_angstrom": {"Bi": [[0.81, 1.91, 4.01], [3.29, 4.79, 9.05], [6.03, 10.17, 9.37], [0.09, 7.43, 2.08]], "Ge": [[10.37, 4.61, 4.22], [2.3, 10.43, 2.34], [0.35, 0.77, 7.15]], "Nb": [[7.17, 4.1, 10.2], [9.36, 7.88, 5.19], [11.31, 4.03, 7.66], [5.66, 10.33, 1.45], [10.87, 8.06, 10.15]], "O": [[5.79, 8.27, 1.9], [3.55, 4.43, 6.88], [10.37, 6.35, 4.02], [1.78, 9.27, 7.22], [8.3, 1.68, 6.68], [7.27, 3.87, 0.66], [7.42, 10.46, 2.32], [9.07, 8.5, 3.44], [2.63, 1.5, 10.77], [8.08, 11.24, 4.87], [2.11, 7.63, 5.12], [3.82, 9.59, 2.18], [10.88, 6.82, 0.07], [1.56, 0.53, 8.35], [7.9, 5.84, 10.01], [0.54, 11.2, 5.7], [11.05, 8.58, 5.48], [3.43, 2.5, 4.78], [10.17, 0.17, 7.74], [0.54, 3.97, 3.92], [5.13, 0.69, 1.73], [3.98, 0.71, 7.04], [8.43, 8.27, 1.04], [9.33, 4.08, 2.89], [3.35, 10.24, 9.24], [10.26, 2.68, 8.48], [3.57, 2.64, 8.47], [3.98, 6.14, 1.37], [5.18, 0.63, 9.61], [1.41, 10.72, 0.83], [2.03, 8.1, 1.03], [4.67, 6.49, 5.75], [1.17, 9.61, 3.37], [7.69, 4.52, 7.83], [1.16, 8.23, 9.46], [7.38, 4.02, 4.6], [7.99, 2.46, 9.69], [5.59, 9.31, 4.89], [11.12, 1.09, 10.3], [10.39, 9.58, 11.11], [9.43, 7.92, 8.94], [8.94, 0.44, 11.18], [0.47, 2.01, 1.65], [9.78, 4.0, 5.82], [6.98, 10.31, 11.37], [8.07, 11.17, 8.81], [1.24, 4.11, 8.9], [2.84, 6.71, 7.74], [6.39, 10.86, 6.96], [4.71, 9.62, 11.33], [5.45, 4.2, 9.79], [3.1, 5.25, 4.14], [1.2, 5.64, 1.92], [6.88, 7.31, 7.63], [9.9, 10.93, 2.13], [4.53, 8.84, 7.27], [8.69, 9.27, 6.42], [0.97, 5.2, 6.33], [7.34, 5.87, 2.4], [0.59, 2.38, 6.48], [7.21, 7.44, 4.66], [3.07, 3.15, 2.07], [2.74, 0.64, 2.84], [5.56, 3.29, 2.88], [10.1, 1.55, 4.1], [7.8, 1.91, 2.56], [3.1, 10.34, 5.09], [3.69, 7.58, 10.22], [5.21, 0.71, 4.41], [10.24, 5.43, 8.35], [5.94, 2.88, 6.5], [9.0, 6.46, 6.35]], "Ta": [[4.8, 10.81, 5.67], [0.99, 1.04, 0.23], [9.34, 1.17, 9.43], [8.26, 11.08, 6.79], [1.36, 9.45, 5.38], [4.16, 2.63, 6.53], [2.59, 6.0, 5.89], [7.89, 3.45, 6.29], [4.3, 1.91, 3.05], [7.47, 3.86, 2.6], [2.93, 8.52, 8.52], [3.34, 0.81, 9.12], [8.5, 6.37, 8.23], [3.8, 7.97, 0.67], [5.84, 7.79, 6.09], [2.84, 4.99, 2.37], [8.79, 0.55, 3.32], [8.82, 10.2, 0.73], [7.45, 7.67, 2.61]]}}, "density": {"method": "The volume that VASP's r²SCAN+rVV10 gave after the learned potential's quench.", "known_error": "It was 4% from the measured density (root mean square) in 45 oxide glasses and dense films.", "g_per_cm3": 6.84}, "thermal_conductivity": {"method": "Calculated by the harmonic theory of Allen and Feldman, in r²SCAN+rVV10 without spin, by our plane-wave PAW DFT code. That relaxed the cell's atoms again at its volume, to 0.003 eV/Å, and found its force constants by perturbation theory, at 500 eV and Γ. They were interpolated to 4×4×4 wavevectors, with the long-ranged forces of the Born charges. A mode's diffusivity sums its couplings to the others by the heat flux, and we gave that sum's delta function a Gaussian's standard deviation of 1 meV, which is four spacings of the lower half of the modes. The modes have Bose–Einstein statistics, and the structure is frozen at every temperature. Anharmonicity, the long free paths of sound waves, any electrons' heat and a film's interfaces are left out.", "known_error": "It usually reads low, and it failed its check on films. For about 55 bulk oxide glasses at room temperature, it gave a median 0.8 of the measured value, and 0.65 to 1.1 for eight in ten. About a quarter of those were measured as diffusivities, which we multiplied by our own heat capacities. For 19 oxide and nitride films the median was 0.8 too, but that range was 0.5 to 1.6, and it predicted the changes between one laboratory's films no better than assuming none. In–Zn and In–Ga–Zn oxides read 0.45 to 0.75, and no oxide of Hf or Zr could be checked. Other temperatures are nearly unchecked, and the cold values can be much lower still, as Si₃N₄'s was at 100 K.", "cautions": ["Some of these results are doubtful; see the notes after them."], "at_300_k_w_per_m_k": 0.668, "along_x_y_and_z_at_300_k_w_per_m_k": [0.736, 0.652, 0.617], "by_temperature_w_per_m_k": {"100 K": 0.367, "150 K": 0.486, "200 K": 0.567, "250 K": 0.626, "300 K": 0.668, "400 K": 0.724, "500 K": 0.757, "600 K": 0.777}, "notes_on_the_results": {"cautions": ["In this cell, some interpolated modes away from Γ are imaginary, and are left out."]}}, "dielectric_response": {"method": "Perturbation theory in r²SCAN+rVV10 by our DFT code, on a shifted 2×2×2 mesh, with the ions' part from the harmonic modes at Γ. One soft mode can dominate that part in a cell.", "known_error": "These weren't themselves checked against measurements. In 356 oxide cells both constants were a median 2% above those of a method in VASP, whose static constant erred by about 25% against measured oxides. That one was 1.6 to 1.8 times too high for five of nine films with much La or Zr, and only 0.4 to 0.6 of the four highest measured constants, those of Nb₂O₅, SrTa₂O₆, LaLuO₃ and a bismuth borate.", "electronic_dielectric_constant": 4.36, "static_dielectric_constant": 26.2, "mean_born_charges_e": {"Bi": 4.59, "Ge": 3.84, "Nb": 5.95, "O": -2.53, "Ta": 6.43}}, "run_times": ["r²SCAN+rVV10 relaxation, perturbation theory with a field and Allen–Feldman sums in our DFT code (103 atoms): 738 s on 16 vCPUs (AMD EPYC)."]}